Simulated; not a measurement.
{"series": "Knocking Ti, kicked with all its shared ligands, off bare TiN(100), along the normal, after a modification (N replaced by 3 F)", "what_changes": "the coverage, and with it the site", "about": "These values are gathered from the members' own records, and the series may have further members that aren't given here. A pair of members is compared in the methods that have both. The methods disagree on it if two put it in opposite orders, each by more than any stated margin, and it's otherwise too close to tell if one is within that margin. Signs are counted likewise. A percentage is null where the mean size is within the margin. Agreement between methods doesn't show that they're right.", "quantities": [{"quantity": "the least kick that takes it off, in eV", "methods_and_checks": ["Molecular dynamics in r²SCAN in VASP, on few k-points, with each threshold found to within 3%. Where surfaces are compared, each has one site, chosen for its few bonds to the host, and beside a foreign atom if any is. It needn't be the easiest site. A group's atoms all get the same velocity, and the threshold for a recoil of just one of them could be quite different. A sample was searched again in other functionals. Three thresholds in r²SCAN were checked against electron-beam damage. A threshold's largest part is the energy to free an atom, which was checked by 24 elements' cohesive energies, without zero-point or spin–orbit terms. In r²SCAN those are a mean of 0.36 eV (6%) off, and the differences between elements 0.51 eV (25%), of which 94% have the right sign. The three thresholds meet the marks that were set beforehand, and those differences miss theirs, of 20%. Neither check has a surface of this sort, so it's unchecked."], "members": [{"member": "1 in the cell, or 1.4 per nm²: TiF₂ from atom 48, with 8 bonds to N and Ti", "note": "After a weaker kick it comes back while moving fast sideways, and might then bounce off.", "r²SCAN": 8.92}, {"member": "2 in the cell, or 2.8 per nm²: TiF₄ from atom 52, with 5 bonds to N and Ti", "r²SCAN": 8.79}]}, {"quantity": "the frozen removal energy, in eV", "methods_and_checks": ["In VASP, on few k-points. The energy to take the kicked atoms far away with every atom frozen, theirs and the slab's, as single points on the r²SCAN structure. The slab and the free atoms are each neutral, and each the lowest that a few starting spins led to. The other methods start from r²SCAN's electronic states, and only rVV10 has long-range dispersion. Nothing relaxes, so it's more than a desorption energy. It can't be measured."], "members": [{"member": "1 in the cell, or 1.4 per nm²: TiF₂ from atom 48, with 8 bonds to N and Ti", "r²SCAN": 9.13, "r²SCAN+rVV10": 9.56, "PBEsol": 9.7, "RPBE": 7.5}, {"member": "2 in the cell, or 2.8 per nm²: TiF₄ from atom 52, with 5 bonds to N and Ti", "r²SCAN": 8.21, "r²SCAN+rVV10": 8.61, "PBEsol": 7.85, "RPBE": 6.15}], "agreement": {"margin": 0.1, "all methods": {"on_each_member's_sign": {"agree": 2, "disagree": 0}, "on_each_pair's_order": {"agree": 1, "disagree": 0}}, "r²SCAN+rVV10 against r²SCAN": {"on_each_member's_sign": {"agree": 2, "disagree": 0}, "on_each_pair's_order": {"agree": 1, "disagree": 0}, "mean_difference": 0.415, "mean_absolute_difference_as_percent_of_the_mean_size": 4.8, "mean_absolute_difference_in_changes_between_members_as_percent_of_their_mean_size": 3.3}, "PBEsol against r²SCAN": {"on_each_member's_sign": {"agree": 2, "disagree": 0}, "on_each_pair's_order": {"agree": 1, "disagree": 0}, "mean_difference": 0.105, "mean_absolute_difference_as_percent_of_the_mean_size": 5.4, "mean_absolute_difference_in_changes_between_members_as_percent_of_their_mean_size": 101.1}, "RPBE against r²SCAN": {"on_each_member's_sign": {"agree": 2, "disagree": 0}, "on_each_pair's_order": {"agree": 1, "disagree": 0}, "mean_difference": -1.85, "mean_absolute_difference_as_percent_of_the_mean_size": 21.3, "mean_absolute_difference_in_changes_between_members_as_percent_of_their_mean_size": 46.7}}}]}